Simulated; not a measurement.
{"formula": "AgZnVO4", "space_group": "I-4", "property": "point defect", "of": {"defect": "Li on Zn's site"}, "method": {"name": "r²SCAN supercell at one k-point, searched from several starting structures in PBEsol, corrected for its size, and set against HSE06's band edges", "program": "VASP 6.6.1, with our DFT code for the band edges and the permittivity, and pydefect 0.10.1 for the correction", "known_error": "Twenty-four acceptors' levels were 0.26 eV from measured ones on average, and mostly too deep, and localised holes were up to 0.8 eV too deep; formation energies were 0.5 eV off for Schottky and Frenkel pairs, nearly all in halides, and a like calculation of neutral oxygen vacancies was 0.8 eV off."}, "notes": ["Charges from +1 to −1 were calculated, in a supercell of 56 atoms whose images lie 10.2 Å apart. There, at one mean-value k-point, away from Γ, VASP relaxed ten defect structures with PBEsol, and then, with r²SCAN, the best at each charge that the defect held. A relaxation stops, often at its first step in the second functional, once it is predicted to gain under 4 meV more in the first or 8 meV in the second, and that gain is counted. One that runs out of steps may have up to 50 meV left. The size correction (after Kumagai and Oba) uses a static permittivity of 7.2 to 9.7 by axis.", "Only the nearest neighbours are listed, so longer bonds may be left out. In such a compound of V, HSE06's gap may be too wide as well as too narrow, and the levels' depths err with it. The edges' error also passes into the formation energies of charged states, and of those with a shallow or localised carrier.", "The remaining notes are on the crystal's structure and ground state.", "r²SCAN puts Cu's and Ag's filled d levels too high, so such a compound's gap is typically 0.8 to 1.5 eV too narrow, and can close."], "caution": "Some of these results are doubtful; see the notes after them.", "structure": {"cell": {"a": 5.113, "c": 8.162}, "sites": [["Ag", "2a", 0, 0, 0], ["Zn", "2b", 0, 0, 0.5], ["V", "2c", 0, 0.5, 0.25], ["O", "8g", 0.1582, 0.2746, 0.3704]], "relaxed_in": "r²SCAN", "starting_structure": "a calculated one from the Alexandria database"}, "values": {"host_band_gap_eV": 3.77, "stable_charges": [0, -1], "further_charges_may_be_stable": true, "transition_levels": [{"charges": "0/-1", "above_valence_band_eV": 1.03, "below_conduction_band_eV": 2.73, "kind": "hole localised at the defect"}], "formation_energy_with_fermi_level_at_valence_band_top_eV": {"0": 1.33, "-1": 2.37}, "formation_energy_with_fermi_level_in_mid_gap_eV": 0.49, "growth_for_these_energies": {"chemical_potentials_from_elements_at_0_K_eV": {"Li": -3.58, "Zn": -2.58}, "in_equilibrium_with": ["the phases into which the crystal would decompose, in its place", "elemental Ag", "solid Ag₃VO₄ from the Materials Project", "solid Zn₃V₂O₈ from the Materials Project", "solid Zn₂V₂O₇ from the Materials Project", "solid LiZnVO₄ from the Materials Project"]}, "unpaired_electrons": {"0": 1, "-1": 0}, "capture_of_a_carrier": {"charge_before": 0, "captures": "electron", "zero_phonon_line_eV": 2.73, "relaxation_energy_eV": 0.59, "mean_phonon_energy_meV": 68, "huang_rhys_factor": null, "classical_barrier_to_nonradiative_capture_eV": 1.93, "emission_peak_if_radiative_eV": 2.14, "emission_width_at_300_K_eV": 0.51}}, "ground_state": {"method": "r²SCAN", "program": "our DFT code", "energy_above_hull_meV_per_atom": 19, "magnetic_order": "none"}, "notes_on_the_results": {"notes": ["Aligned by the mean electrostatic potential, HSE06's valence-band top lies 0.79 eV below r²SCAN's, and its conduction-band bottom 0.55 eV above r²SCAN's, whose gap is 2.43 eV with the supercell's settings. Unless it is said below, a deep level stays put while those edges move, so its depth changes by that edge's shift.", "At the level (0/−1) the hole is localised on a single Ag (one with 4 O neighbours). Its energy is taken from the orbital that it empties, in the distorted cell with that orbital filled, since r²SCAN would spread it out, and moves with the valence-band top from r²SCAN to HSE06. It isn't known whether the defect can turn positive, since no starting structure put a second hole into the first one's distortion.", "At a charge of −1, it has 4 O at 1.96 Å, where Zn had 4 O at 1.94 Å. At a charge of 0 the defect has the localised hole. 57% of its orbital is on one Ag, with 14% in all on two O nearby. The Ag's 4 bonds to O, of 2.27 to 2.37 Å, shorten by between 0.03 and 0.16 Å.", "By these energies the crystal can't form from O₂ at 1000 K and 1 bar (−1.10 eV for O), so, of the growths that its competing phases allow, the one that needs the least of that gas is taken, whether or not it is the best. These energies put the crystal 19 meV per atom above its competing phases of other formulas, which is within the functional's error, so it is taken as level with them, which narrows the chemical potentials' range or fixes them.", "At a charge of 0 the defect can capture an electron from the conduction-band bottom, which frees 2.73 eV. The atoms then move, by 3.1 amu^½ Å in mass-weighted distance, and give 0.59 eV to phonons, so the emission peaks at 2.14 eV. Of that relaxation, 0.24 eV is the correction for the cell's size, mostly for the ions' polarisation beyond it. The motion and its forces are only those within the cell. By the forces that set off that motion, the phonons' mean energy is 68 meV, and so the Huang–Rhys factor is 8.7. That makes the band 0.47 eV wide at half its height in the cold, and 0.51 eV at 300 K. The two states' parabolas cross 1.9 eV up, which is the classical barrier to capture without light. Any error in HSE06's gap passes into these energies. Stiff modes rule the phonons' mean energy, and far softer ones the atoms' motion, so that Huang–Rhys factor can't be trusted. The electron is taken from its band's edge, though by this method it first traps itself in this crystal, by 0.17 eV, which would lower the zero-phonon line by as much. In our tests in GaN, this method's emission peaks were 0.15 to 0.9 eV too low.", "By this method a hole also traps itself in the perfect crystal, by 0.53 eV, so no more than the rest of its depth binds it to the defect.", "With the Fermi level at the valence-band top, the formation energy is 2.55 eV at a charge of +1. By these runs that charge is never stable, and in a larger cell the defect may not keep it.", "With the Fermi level less than 1.40 eV below the conduction-band bottom its energy is below zero, so it would form until it had pushed the Fermi level back."]}, "run_times": {"this_property": ["Our DFT code, r²SCAN single point (7 atoms, 5×5×5 k-mesh): 8 s on 4 vCPUs (Intel Xeon).", "Our DFT code, HSE06 single point with band energies (7 atoms, 5×5×5 k-mesh, bands at 3 k-points): 27 s on 16 vCPUs (AMD EPYC).", "Our DFT code, r²SCAN single point with band energies (7 atoms, 6×6×6 k-mesh, bands at 4 k-points): 11 s on 4 vCPUs (Intel Xeon).", "Our DFT code, r²SCAN DFPT Γ-point phonons, permittivity and Born charges with their ground state (7 atoms, 128 k-points, further k-points of its own for the field's response): 17 s on 16 vCPUs (AMD EPYC).", "pydefect, finite-size charge corrections, 12 runs: 2 to 4 s each on 4 vCPUs (Intel Xeon), summing to 31 s.", "Its runs, timed or not, include those on the perfect crystal, and any on an element, but not those behind its hull of competing phases."]}}